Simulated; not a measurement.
{"formula": "Rb3NaPbO4", "space_group": "P2_1/c", "property": "band gap", "method": {"name": "HSE06, without phonons or spin–orbit coupling, but for the values that name the coupling", "program": "dft", "known_error": "In our tests on 150 semiconductors to which it gave 1 to 4 eV, HSE06 missed the measured gap by 0.3 eV on average, and was up to about 1 eV too narrow in ionic ones."}, "notes": ["The change that spin–orbit coupling makes to the gap is from HSE06 made self-consistent with it.", "Coordinates of k are in the reciprocal axes of the conventional cell."], "structure": {"cell": {"a": 11.003, "b": 6.65, "c": 11.125, "beta": 111.82}, "sites": [["Rb", "4e", 0.0305, 0.1798, 0.1696], ["Rb", "4e", 0.3172, 0.6201, 0.892], ["Rb", "4e", 0.4578, 0.1097, 0.8137], ["Na", "4e", 0.1244, 0.6194, 0.1094], ["Pb", "4e", 0.2406, 0.1445, 0.9903], ["O", "4e", 0.1043, 0.1222, 0.4529], ["O", "4e", 0.2052, 0.0078, 0.8119], ["O", "4e", 0.2254, 0.5754, 0.6169], ["O", "4e", 0.4293, 0.2385, 0.5562]], "relaxed_in": "r²SCAN", "starting_structure": "a calculated one from the Materials Project"}, "values": {"band_gap_eV": 3.15, "gap_type": "direct", "valence_top_at": "Γ", "conduction_bottom_at": "Γ", "least_direct_gap_eV": 3.15, "band_gap_with_spin_orbit_eV": 3.15, "least_direct_gap_with_spin_orbit_eV": 3.15}, "ground_state": {"method": "r²SCAN", "program": "dft", "energy_above_hull_meV_per_atom": 0, "band_gap_eV": 2.17, "band_gap_with_spin_orbit_eV": 2.18, "magnetic_order": "none"}, "notes_on_the_results": {"notes": ["The valence bands are as high at a point near k = (0.01, 0.13, −0.01), to within 0.01 eV."]}, "run_times": {"this_property": ["HSE06 single point with band energies (36 atoms, 12 k-points, bands at 5 k-points): 37 s on 32 vCPUs (AMD EPYC).", "HSE06 single point with band energies (36 atoms, 9 k-points, bands at 1 k-point): 25 s on 16 vCPUs (AMD EPYC).", "HSE06+SOC single point with band energies (36 atoms, 9 k-points, bands at 1 k-point): 1.9 min on 32 vCPUs (AMD EPYC).", "Together these used 87 vCPU-minutes."]}}